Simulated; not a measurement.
{"series": "SH on the dangling bonds in a stack of nitrided SiO₂ on Si(001)", "what_changes": "the site", "about": "These values are gathered from the members' own records, and the series may have further members that aren't given here. A pair of members is compared in the methods that have both. The methods disagree on it if two put it in opposite orders, each by more than any stated margin, and it's otherwise too close to tell if one is within that margin. Signs are counted likewise. A percentage is null where the mean size is within the margin. Agreement between methods doesn't show that they're right.", "quantities": [{"quantity": "the binding energy against the free atoms or radicals, in eV, with the Fermi level at mid-gap in Si", "methods_and_checks": ["Plane-wave PAW DFT, with waves that fade out about a cutoff of 510 eV and end at 561, the one k-point (¼, ¼, ¼) and 0.01 eV of Gaussian smearing. The meta-GGA r²SCAN and the screened hybrid HSE06 each relaxed all the atoms, at a fixed lattice. The learned potential PET-MAD proposed the forms. Each defect is in its lowest held charge, and a group such as OH is whole unless a note says otherwise. A layer's band edges are calculated apart, in the same functional on a k-mesh, and lined up by the potential at its inner atoms. They are the bulk material's, and lack a thin layer's confinement, though a monolayer's are those of the lone sheet. A crystal's have r²SCAN's shift from spin–orbit coupling, which nothing else has, and a glass's lie in the tails of its bands. Against 10 measured activation energies of H₂'s reaction with dangling bonds and of the H's loss, with zero-point terms, HSE06 was 0.35 eV off on average (16% of their size). That missed our marks, but beat predicting no change between like cases. The others' mean misses were: HISS 0.36 eV (17%), r²SCAN 0.39 eV (18%). At the Si and Ge of a channel, its barriers counted from H₂ in the gas were on average 0.33 eV too low (21%), and its energies to free an H atom 0.48 eV too high (18%). Some of the measured barriers count from H₂ dissolved in the oxide, which could move that first error by 0.1 eV (6%) either way. Those are all in Si, SiGe, SiC or SiO₂, and no other material's, passivant's or step's energy was checked. r²SCAN's anharmonic X–H stretches were on average 2.6% from 12 measured ones, some of them on free surfaces. That failed our check, as it did no better between like cases than predicting no change. Against 10 measured levels of dangling bonds at Si and SiC under SiO₂, HSE06 was 0.58 eV off on average (28% of the gap). That failed our check, as it did no better between like cases than predicting no change. On Si its +1/0 levels were on average 0.31 eV too low (28%), and its 0/−1 levels 0.13 eV too high (12%). On SiC those of a C adatom over a second-layer C, which may not be the measured centre, were 2.01 eV too high (62%). Against 46 measured levels of main-group defects in bulk crystals, placed in the middle of such stacks' channels, HSE06 gave a value for 43, and was 0.13 eV off on average (7% of the gap). That missed our marks, but beat predicting no change between like cases. Against 24 measured levels of transition metals placed likewise, HSE06 was 0.18 eV off on average (13% of the gap). That passed our check. Against 9 measured levels in insulators, which are less surely assigned, HSE06 gave a value for 7, and was 0.54 eV off on average (8% of the insulator's calculated gap), mostly too low. That missed our marks, but beat predicting no change between like cases. Against 36 measured valence offsets at insulators, HSE06 was 0.73 eV off on average (36% of their size), mostly too low. That missed our marks, but beat predicting no change between like cases. HSE06's isotropic hyperfine couplings were a median of 22% from 9 measured ones. That missed our marks, but beat predicting no change between like cases."], "members": [{"member": "a dangling bond on Si, backed by three O, at H148, 5.9 Å into the amorphous SiO₂ from interface 1, Si(001) under nitrided SiO₂", "note": "The stack was built round an H atom at this site, so a larger passivant may have less room than one that was there as the insulator grew.", "HSE06": 2.3, "HISS": 2.37, "r²SCAN": 2.45}, {"member": "a dangling bond on Si, backed by three Si, at H133, 1.4 Å into the Si from interface 1, Si(001) under nitrided SiO₂", "note": "The stack was built round an H atom at this site, so a larger passivant may have less room than one that was there as the insulator grew.", "HSE06": 2.91, "HISS": 2.94, "r²SCAN": 2.99}], "agreement": {"margin": 0.05, "all methods": {"on_each_member's_sign": {"agree": 2, "disagree": 0}, "on_each_pair's_order": {"agree": 1, "disagree": 0}}, "HISS against HSE06": {"on_each_member's_sign": {"agree": 2, "disagree": 0}, "on_each_pair's_order": {"agree": 1, "disagree": 0}, "mean_difference": 0.05, "mean_absolute_difference_as_percent_of_the_mean_size": 1.9, "mean_absolute_difference_in_changes_between_members_as_percent_of_their_mean_size": 6.6}, "r²SCAN against HSE06": {"on_each_member's_sign": {"agree": 2, "disagree": 0}, "on_each_pair's_order": {"agree": 1, "disagree": 0}, "mean_difference": 0.115, "mean_absolute_difference_as_percent_of_the_mean_size": 4.4, "mean_absolute_difference_in_changes_between_members_as_percent_of_their_mean_size": 11.5}}}, {"quantity": "the energy that passivation takes up, in eV, with atoms exchanged with their elements and the Fermi level at mid-gap in Si", "methods_and_checks": ["Plane-wave PAW DFT, with waves that fade out about a cutoff of 510 eV and end at 561, the one k-point (¼, ¼, ¼) and 0.01 eV of Gaussian smearing. The meta-GGA r²SCAN and the screened hybrid HSE06 each relaxed all the atoms, at a fixed lattice. The learned potential PET-MAD proposed the forms. Each defect is in its lowest held charge, and a group such as OH is whole unless a note says otherwise. A layer's band edges are calculated apart, in the same functional on a k-mesh, and lined up by the potential at its inner atoms. They are the bulk material's, and lack a thin layer's confinement, though a monolayer's are those of the lone sheet. A crystal's have r²SCAN's shift from spin–orbit coupling, which nothing else has, and a glass's lie in the tails of its bands. Against 10 measured activation energies of H₂'s reaction with dangling bonds and of the H's loss, with zero-point terms, HSE06 was 0.35 eV off on average (16% of their size). That missed our marks, but beat predicting no change between like cases. The others' mean misses were: HISS 0.36 eV (17%), r²SCAN 0.39 eV (18%). At the Si and Ge of a channel, its barriers counted from H₂ in the gas were on average 0.33 eV too low (21%), and its energies to free an H atom 0.48 eV too high (18%). Some of the measured barriers count from H₂ dissolved in the oxide, which could move that first error by 0.1 eV (6%) either way. Those are all in Si, SiGe, SiC or SiO₂, and no other material's, passivant's or step's energy was checked. r²SCAN's anharmonic X–H stretches were on average 2.6% from 12 measured ones, some of them on free surfaces. That failed our check, as it did no better between like cases than predicting no change. Against 10 measured levels of dangling bonds at Si and SiC under SiO₂, HSE06 was 0.58 eV off on average (28% of the gap). That failed our check, as it did no better between like cases than predicting no change. On Si its +1/0 levels were on average 0.31 eV too low (28%), and its 0/−1 levels 0.13 eV too high (12%). On SiC those of a C adatom over a second-layer C, which may not be the measured centre, were 2.01 eV too high (62%). Against 46 measured levels of main-group defects in bulk crystals, placed in the middle of such stacks' channels, HSE06 gave a value for 43, and was 0.13 eV off on average (7% of the gap). That missed our marks, but beat predicting no change between like cases. Against 24 measured levels of transition metals placed likewise, HSE06 was 0.18 eV off on average (13% of the gap). That passed our check. Against 9 measured levels in insulators, which are less surely assigned, HSE06 gave a value for 7, and was 0.54 eV off on average (8% of the insulator's calculated gap), mostly too low. That missed our marks, but beat predicting no change between like cases. Against 36 measured valence offsets at insulators, HSE06 was 0.73 eV off on average (36% of their size), mostly too low. That missed our marks, but beat predicting no change between like cases. HSE06's isotropic hyperfine couplings were a median of 22% from 9 measured ones. That missed our marks, but beat predicting no change between like cases."], "members": [{"member": "a dangling bond on Si, backed by three O, at H148, 5.9 Å into the amorphous SiO₂ from interface 1, Si(001) under nitrided SiO₂", "note": "The stack was built round an H atom at this site, so a larger passivant may have less room than one that was there as the insulator grew.", "HSE06": -0.96, "HISS": -1.14, "r²SCAN": -1.01}, {"member": "a dangling bond on Si, backed by three Si, at H133, 1.4 Å into the Si from interface 1, Si(001) under nitrided SiO₂", "note": "The stack was built round an H atom at this site, so a larger passivant may have less room than one that was there as the insulator grew.", "HSE06": -1.56, "HISS": -1.71, "r²SCAN": -1.55}], "agreement": {"margin": 0.05, "all methods": {"on_each_member's_sign": {"agree": 2, "disagree": 0}, "on_each_pair's_order": {"agree": 1, "disagree": 0}}, "HISS against HSE06": {"on_each_member's_sign": {"agree": 2, "disagree": 0}, "on_each_pair's_order": {"agree": 1, "disagree": 0}, "mean_difference": -0.165, "mean_absolute_difference_as_percent_of_the_mean_size": 13.1, "mean_absolute_difference_in_changes_between_members_as_percent_of_their_mean_size": 5.0}, "r²SCAN against HSE06": {"on_each_member's_sign": {"agree": 2, "disagree": 0}, "on_each_pair's_order": {"agree": 1, "disagree": 0}, "mean_difference": -0.02, "mean_absolute_difference_as_percent_of_the_mean_size": 2.4, "mean_absolute_difference_in_changes_between_members_as_percent_of_their_mean_size": 10.0}}}]}